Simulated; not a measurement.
{"formula": "Mg2Au3Zn4", "space_group": "C2/m", "property": "electric field gradients and quadrupole couplings", "method": {"name": "r²SCAN", "program": "dft", "known_error": "These runs use's own PAW data, which differ from the ground state's."}, "notes": ["The gradients are for atoms at rest. Vzz is the tensor's principal value of largest size. A coupling is the size of eQVzz/h, for the isotope's tabulated quadrupole moment Q (Stone, IAEA, INDC(NDS)-0833, 2021). A site's number counts its element's sites in the structure's order.", "Spin–orbit coupling is left out, which can move the gradients at and beside Au. In our tests it moved some heavy elements' by next to nothing, and Bi's in Bi₂Se₃ by over half."], "caution": "Some of these results are doubtful; see the notes after them.", "values": {"sites": {"Mg": {"Vzz_1e21_V_per_m2": 1.56, "asymmetry": 0.01, "isotope": "25Mg", "quadrupole_coupling_size_MHz": 7.5, "highest_NQR_line_MHz": 2.25}, "Au1": {"Vzz_1e21_V_per_m2": -4.68, "asymmetry": 0.82, "Vzz_axis": "at 29° to its shortest bond (to Zn)", "isotope": "197Au", "quadrupole_coupling_size_MHz": 61.9, "highest_NQR_line_MHz": 34.2}, "Au2": {"Vzz_1e21_V_per_m2": -7.23, "asymmetry": 0.32, "Vzz_axis": "at 46° to its shortest bond (to Zn)", "isotope": "197Au", "quadrupole_coupling_size_MHz": 95.7, "highest_NQR_line_MHz": 48.7}, "Zn1": {"Vzz_1e21_V_per_m2": 1.21, "asymmetry": 0.88, "isotope": "67Zn", "quadrupole_coupling_size_MHz": 3.57, "highest_NQR_line_MHz": 0.962}, "Zn2": {"Vzz_1e21_V_per_m2": -1.8, "asymmetry": 0.46, "isotope": "67Zn", "quadrupole_coupling_size_MHz": 5.3, "highest_NQR_line_MHz": 1.53}}}, "structure": {"cell": {"a": 8.837, "b": 3.996, "c": 8.454, "beta": 106.57}, "sites": [["Mg", "4i", 0.34, 0, 0.773], ["Au", "2a", 0, 0, 0], ["Au", "4i", 0.3274, 0, 0.4218], ["Zn", "4i", 0.0002, 0, 0.6579], ["Zn", "4i", 0.3293, 0, 0.1044]], "relaxed_in": "r²SCAN", "starting_structure": "a calculated one from the Alexandria database"}, "ground_state": {"method": "r²SCAN", "program": "dft", "energy_above_hull_meV_per_atom": 62, "magnetic_order": "none"}, "notes_on_the_results": {"notes": ["At Au1, a coarser mesh of k-points changes the gradient by 7%.", "At Au2, a coarser mesh of k-points changes the gradient by 5%.", "By Löwdin's projections in the DFT code, Au1's d orbitals hold 9.77 electrons, and dxy + dx²−y² − (dxz + dyz)/2 − dz² is +0.02, with z along the axis of Vzz; Au2's d orbitals hold 9.77 electrons, and dxy + dx²−y² − (dxz + dyz)/2 − dz² is +0.01, with z along the axis of Vzz. These counts move charge from anions to cations, so they compare only between sites with like neighbours, and to about 0.03 electron. A positive imbalance makes Vzz more positive, but uneven p orbitals, which aren't counted, often outweigh it.", "The gradient at Au1 and Au2 is less sure than the known error says. Those of linear gold(I) were 11 to 38% too small, and those of square-planar gold(III) up to 1.9 mm/s off, most of all where the measured one is near zero.", "At Mg, Zn1 and Zn2, a coarser mesh of k-points may change the gradient by up to a quarter, or by 0.04 × 10²¹ V/m² where it is small.", "Where the asymmetry is near 1, Vzz's sign and axis say little."]}, "run_times": {"this_property": ["r²SCAN single point with electric field gradients (9 atoms, 2,880 k-points): 29 s on 16 vCPUs (Intel Xeon).", "r²SCAN single point with electric field gradients on a coarser k-mesh as a check (9 atoms, 1,296 k-points): 59 s on 4 vCPUs (Intel Xeon).", "r²SCAN single point (9 atoms, 640 k-points): 19 s on 16 vCPUs (AMD EPYC).", "Together these used 17 vCPU-minutes."]}}